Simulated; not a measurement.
{"formula": "PaGeV2O8", "space_group": "Cmm2", "property": "band gap", "method": {"name": "HSE06, without phonons or spin–orbit coupling, but for the values that name the coupling", "program": "dft", "known_error": "In our tests on seven magnetic oxides of Ti or V, HSE06's gap was 0.9 to 2.2 eV wider than the measured one."}, "notes": ["The least direct gap is taken within one spin.", "HSE06's band edges were sought on its k-mesh, at points where the ground state's bands lie at or near their edges, and where its own levels pointed to a narrower gap. So a place that symmetry doesn't fix is usually taken from those bands, and is only rough.", "HSE06 can hold up moments and open a false gap in a compound that is really a metal, as many with one d electron or a mixed valence are.", "That is with the moments along c, and is only an estimate, since a magnet's band edges may be other states in the two methods.", "Coordinates of k are in the reciprocal axes of the conventional cell.", "The remaining notes are on the crystal's structure and ground state.", "Few compounds of Pa have been made, so a missing competing phase is likelier than usual.", "r²SCAN+U can choose the wrong magnetic order, or give one to a crystal that really has none.", "With a U, an order of the d orbitals can distort a crystal far more than it really does."], "caution": "The crystal's structure or ground state is in some doubt; see the notes after the results.", "structure": {"cell": {"a": 6.407, "b": 6.51, "c": 6.4}, "sites": [["Pa", "2a", 0, 0, 0], ["Ge", "2a", 0, 0, 0.4992], ["V", "2b", 0, 0.5, 0.269], ["V", "2b", 0, 0.5, 0.7174], ["O", "4d", 0.1967, 0, 0.2828], ["O", "4d", 0.2052, 0, 0.7175], ["O", "4e", 0, 0.2959, 0.5058], ["O", "4e", 0, 0.3176, 0.9901]], "relaxed_in": "r²SCAN+U (U = 1 eV on V)", "starting_structure": "a calculated one from the Alexandria database"}, "values": {"band_gap_eV": 1.99, "gap_type": "between opposite spins", "valence_top_at": "near k = (0.41, 0, 0)", "conduction_bottom_at": "zone-boundary point k = (0, 1, 0)", "least_direct_gap_eV": 2.63, "least_direct_gap_at": "near k = (0.55, 0.01, 0)", "band_gap_with_spin_orbit_eV": 1.99, "sizes_of_the_largest_moments_within_atomic_spheres_μB": {"V": 1.48}}, "ground_state": {"method": "r²SCAN+U", "program": "dft", "energy_above_hull_meV_per_atom": 107, "band_gap_eV": 0.64, "band_gap_with_spin_orbit_eV": 0.64, "magnetic_order": "ferrimagnetic"}, "notes_on_the_results": {"notes": ["The valence top is in the majority spin, and the conduction bottom in the other.", "Spin–orbit coupling doesn't change the gap in r²SCAN+U on this structure, and so is taken not to change HSE06's.", "The remaining notes are on the crystal's structure and ground state.", "The crystal's relaxation began in space group Cmmm with 12 atoms in the primitive cell, and didn't keep that symmetry.", "Against the structure on which the magnetic orders were first compared, the lowest one's relaxation strains the crystal by up to 2.0% and shifts atoms by up to 0.06 Å."]}, "run_times": {"this_property": ["HSE06 single point with band energies (12 atoms, 64 k-points, bands at 4 k-points, spin-polarised): 2.5 min on 16 vCPUs (Intel Xeon)."]}}